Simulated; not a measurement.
{"formula": "SrCa2RhO6", "space_group": "P2_1/c", "property": "orbital make-up of the electronic states", "method": {"name": "r²SCAN, with Löwdin's projections of the states", "program": "our DFT code", "known_error": "In our tests on 61 crystals, our DFT code and VASP agreed within 0.05 eV on a centre and 1 point on a share nine times in ten, but another choice of orbitals often changes a share by 10 to 60% of itself, and typically moves a centre by 0.1 eV, or by 0.3 for an early metal's d and 0.7 for a metal's p."}, "notes": ["Our DFT code projects the states on free atoms' orbitals, made orthogonal by Löwdin's method, and our own script averages over energy, so counts and shares are approximate.", "A shell's centre is the mean energy of the middle 80% of its filled states, over all its element's atoms, and its marks are the means around their 10% and 90% points. Its count includes its share of the bonds, so a formally empty shell has one too.", "What a shell has below the lowest energy that is counted, as in the 2s bands of N, O and F, is left out, so its count can be short.", "Energies are from the valence-band top, and states are counted down to −12 eV. A shell may have gaps between its marks, so its centre is a mean and needn't be a level. Weight in a distant band can pull a mark far out, and the centre too.", "The shares of the highest filled and the lowest empty state are means over any states that are degenerate with them. Those within 0.3 eV can differ, since a flatter band nearby can outweigh that state.", "The rest of the states lies in shells that aren't named, such as most elements' outer s, or in no orbital, as between the atoms. Most metals' empty p shells aren't projected on, so their neighbours' counts and shares take in part of that weight.", "The empty d shells of Sr and Ca are projected on for the shares, and not for the counts.", "The d shells of Sr and Ca are wide enough to take in part of the neighbours' states, so their weight in the filled states can be too high.", "The remaining notes are on the crystal's structure and ground state.", "r²SCAN can choose the wrong magnetic order, or give one to a crystal that really has none."], "caution": "The crystal's structure or ground state is in some doubt; see the notes after the results.", "values": {"filled_shells": {"Rh 4d": {"electrons_per_atom": 6.4, "centre_eV": -4.71, "lower_mark_eV": -5.7, "upper_mark_eV": -0.9}, "O 2p": {"electrons_per_atom": 5.1, "centre_eV": -1.84, "lower_mark_eV": -4.7, "upper_mark_eV": -0.4}}, "shares_within_0.3_eV_of_the_valence_band_top_percent": {"O 2p": 84, "Rh 4d": 11, "Ca 3d": 2, "Sr 4d": 1, "the rest": 2}, "shares_within_0.3_eV_of_the_conduction_band_bottom_percent": {"O 2p": 47, "Rh 4d": 46, "Ca 3d": 3, "Sr 4d": 2, "the rest": 3}, "shares_of_the_highest_filled_state_percent": {"O 2p": 93, "Rh 4d": 4, "Ca 3d": 1, "Sr 4d": 1, "the rest": 2}, "shares_of_the_lowest_empty_state_percent": {"Rh 4d": 47, "O 2p": 43, "Ca 3d": 5, "Sr 4d": 1, "the rest": 4}}, "structure": {"cell": {"a": 5.547, "b": 6.015, "c": 9.762, "beta": 123.75}, "sites": [["Sr", "2a", 0, 0, 0], ["Ca", "4e", 0.2172, 0.0513, 0.7293], ["Rh", "2d", 0.5, 0, 0.5], ["O", "4e", 0.1741, 0.1616, 0.4634], ["O", "4e", 0.2505, 0.7394, 0.4045], ["O", "4e", 0.4099, 0.0889, 0.285]], "relaxed_in": "r²SCAN", "starting_structure": "a calculated one from the Alexandria database"}, "ground_state": {"method": "r²SCAN", "program": "our DFT code", "energy_above_hull_meV_per_atom": 89, "magnetic_order": "antiferromagnetic"}, "notes_on_the_results": {"notes": ["The remaining notes are on the crystal's structure and ground state.", "Without a U, the gap in r²SCAN of a compound with moments on an open d shell can be several times too narrow.", "The ground state leaves out spin–orbit coupling, which is strong on Rh, and can change or remove the moments, and with them the order and any gap."]}, "run_times": {"this_property": ["Our DFT code, r²SCAN single point with density of states, 2 runs (40 atoms, 80 k-points, 324-point k-mesh for the density of states, spin-polarised): 3.7 to 4.0 min each on 16 vCPUs (AMD EPYC).", "Of these, the runs added for the analysis of the shells (methods run: r²SCAN) used 59 vCPU-minutes.", "Of these, the runs added for the analysis of the band edges (methods run: r²SCAN) used 64 vCPU-minutes.", "A calculation may also rest on runs that weren't added for it."]}}